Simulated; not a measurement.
{"formula": "Cs5I4F", "space_group": "I4", "property": "relaxed structure and formation energy", "method": {"name": "r²SCAN+rVV10", "program": "dft"}, "notes": ["A learned potential took the relaxation's first steps, and DFT finished it. No distortion of lower symmetry was looked for, except any that an order of spins or orbitals brings, so the crystal may be unstable against one.", "The values with spin–orbit coupling rest on a further run, with no atom moved. All the others leave it out.", "The hull is built from a list of measured and predicted phases of these elements, in the same method. Most of those were relaxed by a learned potential and then loosely by DFT, which in a few left the potential's cell as it was.", "A label such as Cs1 counts that element's sites, in the structure's order.", "The formation energy is relative to bcc Cs, solid I₂ and F₂ molecules.", "Our list of phases has no other structure of this formula, so none was compared.", "The gap of a halide in r²SCAN+rVV10 is typically 25 to 35% too narrow, by our tests.", "With spin–orbit coupling a gap in r²SCAN+rVV10 is usually too narrow, so it needn't be nearer the real one than the gap without."], "values": {"formation_energy_eV_per_atom": -1.943, "energy_above_hull_meV_per_atom": 83, "cohesive_energy_eV_per_atom": 3.0, "band_gap_eV": 4.26, "gap_is_direct": true, "least_direct_gap_eV": 4.26, "density_g_per_cm3": 3.99, "volume_Å3_per_atom": 49.53, "magnetic_order": "none", "formation_energy_with_spin_orbit_eV_per_atom": -1.933, "band_gap_with_spin_orbit_eV": 3.98, "least_direct_gap_with_spin_orbit_eV": 3.98, "dimensions_of_bonding": 3, "is_polar": true, "nearest_neighbours_Å": {"Cs–F": 2.83, "Cs–I": 3.69}, "neighbours": {"Cs1": "1 F at 2.83 Å and 4 I at 3.69 Å [CsFI₄ square pyramid]", "Cs2": "1 F at 3.09 Å and 5 I at 3.75 to 3.94 Å [CsFI₅ octahedron, angles 77 to 104°]", "I": "6 Cs at 3.69 to 3.94 Å", "F": "5 Cs (1 at 2.83 and 4 at 3.09 Å)"}, "lowest_mixture_of_other_formulas": [{"formula": "CsI", "space_group": "Pm-3m", "share_of_atoms": 0.8, "formation_energy_eV_per_atom": -1.802, "structure_is_from": "the Materials Project"}, {"formula": "CsF", "space_group": "Fm-3m", "share_of_atoms": 0.2, "formation_energy_eV_per_atom": -2.919, "structure_is_from": "the Materials Project"}], "energy_above_that_mixture_meV_per_atom": 83}, "structure": {"cell": {"a": 11.448, "c": 7.559}, "sites": [["Cs", "2a", 0, 0, 0], ["Cs", "8c", 0.0892, 0.2534, 0.4191], ["I", "8c", 0.0811, 0.3066, 0.9151], ["F", "2a", 0, 0, 0.3747]], "relaxed_in": "r²SCAN+rVV10", "before_relaxation": {"source": "a calculated one from the Alexandria database", "space_group": "I4", "cell": {"a": 11.775, "c": 7.791}, "sites": [["Cs", "2a", 0, 0, 0], ["Cs", "8c", 0.0878, 0.2617, 0.4191], ["I", "8c", 0.0884, 0.3017, 0.9155], ["F", "2a", 0, 0, 0.3641]]}}, "notes_on_the_results": {"notes": ["The relaxed crystal is itself among the listed phases, one from Alexandria.", "No moments survive from a start with parallel spins.", "The band gap is direct, at Γ."], "on_the_method": {"known_error": "On compounds with a large volume per atom in our tests, it missed measured formation enthalpies by 0.06 eV per atom and volumes by 1.7% on average. Its competing phases and elements may have used any of our builds. Put on one zero, their energies agreed within 0.13 meV per atom in nine of ten, but about one magnetic run in fifty ended in another state."}}, "run_times": {"relaxation_and_ground_state": ["The learned potential PET-MAD, first guess at the structure, which DFT may not use (10 atoms): 12 s on 4 vCPUs (AMD EPYC).", "r²SCAN+rVV10 single point, 2 runs (10 atoms, 3×3×3 k-mesh): 13 s and 27 s (spin-polarised) on 4 vCPUs (Intel Xeon).", "r²SCAN+rVV10 relaxation, 2 runs (10 atoms): 10 s (96 k-points, 2 steps) and 14 s (3×3×3 k-mesh, 5 steps) on 16 vCPUs (Intel Xeon).", "r²SCAN+rVV10 single point with band energies (10 atoms, 3×3×3 k-mesh, bands at 36 k-points): 12 s on 16 vCPUs (Intel Xeon).", "r²SCAN+rVV10 single point with band energies, 2 runs (10 atoms, 3×3×3 k-mesh): 25 s (bands at 17 k-points) and 31 s (bands at 13 k-points) on 4 vCPUs (Intel Xeon).", "r²SCAN+rVV10+SOC single point with band energies, 2 runs (10 atoms, 3×3×3 k-mesh): 13 s (with a search for the band edges over many further k-points) and 24 s (bands at 9 k-points) on 16 vCPUs (Intel Xeon).", "Together these used 27 vCPU-minutes."]}}